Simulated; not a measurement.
{"formula": "CuInCr4S8", "space_group": "F-43m", "property": "core-level shift in X-ray photoemission", "of": {"line": "S 2p", "reference": "2H-TaS₂, in space group 194"}, "method": {"name": "r²SCAN without spin–orbit coupling, with a core electron taken out of one atom in a supercell of 56 atoms, and the valence electrons relaxed (ΔSCF). Our own script subtracts the reference crystal's result", "program": "VASP 6.6.1, with our DFT code and pydefect 0.10.1 for a charged supercell's images", "known_error": "Our only tests on magnets were ten lines of Fe, Co, Ni, NiO, Co₃Sn₂S₂, CuBi₂O₄ and VN (to which r²SCAN gives moments), of which divalent Cu's lay 1.5 eV below the measured one, and the others from 0.7 below to 0.4 above, while in ionic oxides without moments most lines were about 1 eV too high."}, "notes": ["The spins were started in the crystal's antiferromagnetic order. The reference, 2H-TaS₂, is calculated with no moments allowed, so any shift includes what the moments themselves do.", "The hole leaves the supercell charged. The screening part includes a correction of +0.19 eV for its periodic images, with the electrons' permittivity of 10.5 to 10.8 that our DFT code gives in PBEsol+U.", "Counted from the valence band's top, as the known error's measurements of such crystals are too, a shift tells as much of that top as of the atom's charge. Counted from the Fermi level, as most spectra are, the line would lie higher by up to that top's real distance from the conduction band. The top is r²SCAN's, whose error differs between kinds of state, so a small shift between two crystals with unlike tops may be the functional's.", "The sites of S are numbered as the structure lists them, and a value without a site is the mean over its atoms.", "A positive shift is a higher binding energy than the reference's. The initial-state part is from the level's depth in the ground state, and the screening part is positive where the hole is screened less well than in the reference. Satellites, vibrations and surfaces are left out.", "The level's depth is from the crystal's own cell, and the screening part from two runs of the supercell with the same settings, with the hole and without. There the hole's atom is a species of its own, and the others may have softer PAW files.", "The reference was calculated at its measured structure.", "The remaining notes are on the crystal's structure and ground state.", "r²SCAN can choose the wrong magnetic order, or give one to a crystal that really has none."], "caution": "The crystal's structure or ground state is in some doubt; see the notes after the results.", "structure": {"cell": {"a": 10.073}, "sites": [["Cu", "4a", 0, 0, 0], ["In", "4c", 0.25, 0.25, 0.25], ["Cr", "16e", 0.6304, 0.6304, 0.6304], ["S", "16e", 0.3897, 0.3897, 0.3897], ["S", "16e", 0.8676, 0.8676, 0.8676]], "relaxed_in": "r²SCAN", "starting_structure": "a calculated one from the Materials Cloud three-dimensional crystals database, as copied in the data set Massive Atomic Diversity"}, "values": {"binding_energy_from_the_valence_band_top_eV": 161.17, "binding_energy_shift_eV": 0.36, "initial_state_part_eV": 0.03, "screening_part_eV": 0.33, "binding_energy_from_the_valence_band_top_by_site_eV": {"S1": 161.33, "S2": 161.02}, "binding_energy_shift_by_site_eV": {"S1": 0.52, "S2": 0.21}, "initial_state_part_by_site_eV": {"S1": 0.2, "S2": -0.14}, "screening_part_by_site_eV": {"S1": 0.32, "S2": 0.35}, "counted_from": "the valence band's top", "reference_counted_from": "the Fermi level"}, "ground_state": {"method": "r²SCAN", "program": "our DFT code", "energy_above_hull_meV_per_atom": 0, "magnetic_order": "antiferromagnetic"}, "notes_on_the_results": {"notes": ["The remaining notes are on the crystal's structure and ground state.", "In its magnetic order, a distortion strains the crystal by up to 0.3% and shifts atoms by up to 0.01 Å, which is averaged out in the structure that is given.", "Without a U, the gap in r²SCAN of a compound with moments on an open d shell can be several times too narrow."]}, "run_times": {"this_property": ["Our DFT code, PBEsol+U DFPT permittivity and Born charges with their ground state (28 atoms, 64 k-points, further k-points of its own for the field's response, spin-polarised): 78 s on 16 vCPUs (AMD EPYC).", "pydefect, image-charge correction: 2 s on 4 vCPUs (Intel Xeon).", "Its runs, timed or not, include those on its reference."]}}